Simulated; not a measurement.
{"series": "on bare InAs(110): HfL₄ dissociates at its bond to L", "what_changes": "the ligand L", "about": "These values are gathered from the members' own records, and the series may have further members that aren't given here. A pair of members is compared in the methods that have both. The methods disagree on it if two put it in opposite orders, each by more than any stated margin, and it's otherwise too close to tell if one is within that margin. Signs are counted likewise. A percentage is null where the mean size is within the margin. Agreement between methods doesn't show that they're right.", "quantities": [{"quantity": "the adsorption energy, in eV", "methods_and_checks": ["Plane-wave PAW DFT on slabs in the DFT code, with no zero-point terms. A learned potential proposed the structures, r²SCAN+rVV10 converged them, and any other method is a single point on those. This sort of step missed our check against measurements. Against 2 measured activation energies of water's and methanol's sticking on Si(001), with zero-point terms added, r²SCAN+rVV10 was off by 0.45 eV on average (123% of their mean size), and too low in each. On the same structures the error was 0.27 eV (74%) in HSE06-D3(BJ), 0.33 eV (92%) in rev-vdW-DF2, 0.15 eV (40%) in RPBE. An apparent activation energy of sticking is only a rough measure of the saddle's energy from the gas. No precursor was checked. RPBE has no dispersion term, so can put a state that dispersion binds, as it does a large adsorbed molecule, far too high. The methods' agreement is therefore also counted without it."], "members": [{"member": "Cl", "r²SCAN+rVV10": -1.24, "HSE06-D3(BJ)": -1.54, "rev-vdW-DF2": -0.96, "RPBE": 0.13, "ωB97M-V": -1.36}, {"member": "NMe₂", "note": "Its own record lists a doubt.", "r²SCAN+rVV10": -1.93, "HSE06-D3(BJ)": -2.09, "rev-vdW-DF2": -1.39, "RPBE": 0.74, "ωB97M-V": -2.11}], "agreement": {"margin": 0.03, "all methods but RPBE": {"on_each_member's_sign": {"agree": 2, "disagree": 0}, "on_each_pair's_order": {"agree": 1, "disagree": 0}}, "all methods": {"on_each_member's_sign": {"agree": 0, "disagree": 2}, "on_each_pair's_order": {"agree": 0, "disagree": 1}}, "HSE06-D3(BJ) against r²SCAN+rVV10": {"on_each_member's_sign": {"agree": 2, "disagree": 0}, "on_each_pair's_order": {"agree": 1, "disagree": 0}, "mean_difference": -0.23, "mean_absolute_difference_as_percent_of_the_mean_size": 14.5, "mean_absolute_difference_in_changes_between_members_as_percent_of_their_mean_size": 20.3}, "rev-vdW-DF2 against r²SCAN+rVV10": {"on_each_member's_sign": {"agree": 2, "disagree": 0}, "on_each_pair's_order": {"agree": 1, "disagree": 0}, "mean_difference": 0.41, "mean_absolute_difference_as_percent_of_the_mean_size": 25.9, "mean_absolute_difference_in_changes_between_members_as_percent_of_their_mean_size": 37.7}, "ωB97M-V against r²SCAN+rVV10": {"on_each_member's_sign": {"agree": 2, "disagree": 0}, "on_each_pair's_order": {"agree": 1, "disagree": 0}, "mean_difference": -0.15, "mean_absolute_difference_as_percent_of_the_mean_size": 9.5, "mean_absolute_difference_in_changes_between_members_as_percent_of_their_mean_size": 8.7}, "RPBE against r²SCAN+rVV10": {"on_each_member's_sign": {"agree": 0, "disagree": 2}, "on_each_pair's_order": {"agree": 0, "disagree": 1}, "mean_difference": 2.02, "mean_absolute_difference_as_percent_of_the_mean_size": 127.4, "mean_absolute_difference_in_changes_between_members_as_percent_of_their_mean_size": 188.4}}}, {"quantity": "the reaction energy, in eV", "methods_and_checks": ["Plane-wave PAW DFT on slabs in the DFT code, with no zero-point terms. A learned potential proposed the structures, r²SCAN+rVV10 converged them, and any other method is a single point on those. This sort of step missed our check against measurements. Against 2 measured activation energies of water's and methanol's sticking on Si(001), with zero-point terms added, r²SCAN+rVV10 was off by 0.45 eV on average (123% of their mean size), and too low in each. On the same structures the error was 0.27 eV (74%) in HSE06-D3(BJ), 0.33 eV (92%) in rev-vdW-DF2, 0.15 eV (40%) in RPBE. An apparent activation energy of sticking is only a rough measure of the saddle's energy from the gas. No precursor was checked. RPBE has no dispersion term, so can put a state that dispersion binds, as it does a large adsorbed molecule, far too high. The methods' agreement is therefore also counted without it."], "members": [{"member": "Cl", "r²SCAN+rVV10": -0.82, "HSE06-D3(BJ)": -1.16, "rev-vdW-DF2": -0.55, "RPBE": 0.5, "ωB97M-V": -0.93}, {"member": "NMe₂", "note": "Its own record lists a doubt.", "r²SCAN+rVV10": -1.0, "HSE06-D3(BJ)": -1.33, "rev-vdW-DF2": -0.65, "RPBE": 1.1, "ωB97M-V": -1.13}], "agreement": {"margin": 0.03, "all methods but RPBE": {"on_each_member's_sign": {"agree": 2, "disagree": 0}, "on_each_pair's_order": {"agree": 1, "disagree": 0}}, "all methods": {"on_each_member's_sign": {"agree": 0, "disagree": 2}, "on_each_pair's_order": {"agree": 0, "disagree": 1}}, "HSE06-D3(BJ) against r²SCAN+rVV10": {"on_each_member's_sign": {"agree": 2, "disagree": 0}, "on_each_pair's_order": {"agree": 1, "disagree": 0}, "mean_difference": -0.335, "mean_absolute_difference_as_percent_of_the_mean_size": 36.8, "mean_absolute_difference_in_changes_between_members_as_percent_of_their_mean_size": 5.6}, "rev-vdW-DF2 against r²SCAN+rVV10": {"on_each_member's_sign": {"agree": 2, "disagree": 0}, "on_each_pair's_order": {"agree": 1, "disagree": 0}, "mean_difference": 0.31, "mean_absolute_difference_as_percent_of_the_mean_size": 34.1, "mean_absolute_difference_in_changes_between_members_as_percent_of_their_mean_size": 44.4}, "ωB97M-V against r²SCAN+rVV10": {"on_each_member's_sign": {"agree": 2, "disagree": 0}, "on_each_pair's_order": {"agree": 1, "disagree": 0}, "mean_difference": -0.12, "mean_absolute_difference_as_percent_of_the_mean_size": 13.2, "mean_absolute_difference_in_changes_between_members_as_percent_of_their_mean_size": 11.1}, "RPBE against r²SCAN+rVV10": {"on_each_member's_sign": {"agree": 0, "disagree": 2}, "on_each_pair's_order": {"agree": 0, "disagree": 1}, "mean_difference": 1.71, "mean_absolute_difference_as_percent_of_the_mean_size": 187.9, "mean_absolute_difference_in_changes_between_members_as_percent_of_their_mean_size": 433.3}}}]}